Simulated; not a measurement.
{"formula": "MoO(PO4)", "space_group": "Cc", "property": "relaxed structure and formation energy", "method": {"name": "r²SCAN+U (U = 2.7 eV on Mo)", "program": "dft", "known_error": "On oxides and halides with a U in our tests, it missed measured formation enthalpies by 0.03 eV per atom and volumes by 1% on average. Its competing phases and elements may have used any of our builds. Put on one zero, their energies agreed within 0.13 meV per atom in nine of ten, but about one magnetic run in fifty ended in another state."}, "notes": ["A learned potential took the relaxation's first steps, and DFT finished it. No distortion of lower symmetry was looked for, except any that an order of spins or orbitals brings, so the crystal may be unstable against one.", "The hull is built from a list of measured and predicted phases of these elements, in the same method. Most of those were relaxed by a learned potential and then loosely by DFT, which in a few left the potential's cell as it was.", "The energies of the metals with a U, and of O₂, F₂ and Cl₂, each have a shift that is fitted to measured formation enthalpies.", "A label such as O1 counts that element's sites, in the structure's order.", "The formation energy is relative to Mo's fitted energy, black P (measured enthalpies usually start from red P or else from white P, which lies higher) and O₂'s fitted energy.", "Its gap is called direct or indirect in the zone of the magnetic cell, which is twice as large as the crystal's primitive cell and folds its bands.", "The gap in r²SCAN+U may be too narrow, but a U on Mo or W can also open a gap in a crystal that is really a metal.", "r²SCAN+U can choose the wrong magnetic order, or give one to a crystal that really has none.", "A U can give moments to a compound with one d electron that really has none, as it does the metal SrVO₃, and VO₂, whose ions really pair."], "caution": "Some of these results are doubtful; see the notes after them.", "values": {"formation_energy_eV_per_atom": -2.245, "energy_above_hull_meV_per_atom": 6, "band_gap_eV": 1.84, "gap_is_direct": false, "least_direct_gap_eV": 1.85, "density_g_per_cm3": 3.96, "volume_Å3_per_atom": 12.39, "magnetic_order": "antiferromagnetic", "kind_of_order_is_decided_in_this_method": true, "net_moment_μB_per_formula_unit": 0.0, "dimensions_of_bonding": 3, "is_polar": true, "nearest_neighbours_Å": {"P–O": 1.53, "Mo–O": 1.69}, "neighbours": {"Mo": "6 O (1 at 1.69, 4 at 1.99 to 2.00 and 1 at 2.32 Å) [MoO₆ octahedron, uneven bonds, angles 79 to 104°]", "P": "4 O at 1.53 Å", "O1, O2, O4 and O5": "1 P at 1.53 Å and 1 Mo at 1.99 to 2.00 Å (P–O–Mo 136 to 152°)", "O3": "2 Mo at 1.69 and 2.32 Å (147° apart)"}, "shortest_distances_of_other_pairs_Å": {"Mo–Mo": 3.84}, "lowest_mixture_of_other_formulas": [{"formula": "Mo2O(PO4)(P2O7)", "space_group": "P2_1/c", "share_of_atoms": 0.809, "formation_energy_eV_per_atom": -2.306, "structure_is_from": "the Materials Project"}, {"formula": "MoO3", "space_group": "P2_1/c", "share_of_atoms": 0.191, "formation_energy_eV_per_atom": -1.901, "structure_is_from": "the Materials Project"}], "energy_above_that_mixture_meV_per_atom": -16}, "measured": ["Measured on MoOPO4 (P4/n): density 4.06 g/cm³ (single crystal, directly measured density).", "Measured on MoOPO4 (P4/n): density 4.19 g/cm³ (single crystal, X-ray density, X-ray diffraction).", "Measured: volume 12.23 Å³/atom (300 K, diffraction)."], "structure": {"cell": {"a": 7.456, "b": 7.125, "c": 7.38, "beta": 117.78}, "sites": [["Mo", "4a", 0, 0.2311, 0], ["P", "4a", 0.2071, 0.3667, 0.7092], ["O", "4a", 0.0513, 0.4933, 0.5417], ["O", "4a", 0.1019, 0.2342, 0.7935], ["O", "4a", 0.2131, 0.1681, 0.212], ["O", "4a", 0.3104, 0.2391, 0.6181], ["O", "4a", 0.3667, 0.4866, 0.8818]], "relaxed_in": "r²SCAN+U (U = 2.7 eV on Mo)", "before_relaxation": {"source": "a calculated one from the Materials Project", "space_group": "Cc", "cell": {"a": 7.544, "b": 7.454, "c": 7.466, "beta": 118.45}, "sites": [["Mo", "4a", 0, 0.2368, 0], ["P", "4a", 0.2158, 0.3761, 0.7168], ["O", "4a", 0.0554, 0.4972, 0.5498], ["O", "4a", 0.1158, 0.249, 0.8053], ["O", "4a", 0.2185, 0.176, 0.2221], ["O", "4a", 0.3153, 0.2508, 0.6255], ["O", "4a", 0.3779, 0.4949, 0.8857]]}}, "notes_on_the_results": {"notes": ["Through its 6 O, Mo shares corners with 2 Mo (Mo–O–Mo 147°) and 4 P. Through its 4 O, P shares corners with 4 Mo.", "The crystal lies 6 meV per atom above another structure of this formula, one from the Materials Project in space group P4/n. That structure has a formation energy of −2.251 eV per atom and 11.8 Å³ per atom, and is listed with 14 atoms in its primitive cell. On its own mesh of k-points, that structure's gap is 2.1 eV in r²SCAN+U (a full calculation may find another magnetic order, and a gap that differs by about 1 eV). The Materials Project or the COD lists a sample in that space group.", "The MoO₃ in the mixture lies 29 meV per atom below a measured form, which is in space group Pnma (COD 9014987).", "Occupations of the d shells' natural orbitals, out of 1 for each spin, with U = 2.7 eV on Mo: Mo, majority 0.97, 0.40, 0.36, 0.35, 0.32 and minority 0.37, 0.33, 0.31, 0.29, 0.18.", "The electrons with a U may settle in several states, and this is the lowest that a search found in this cell."]}, "run_times": {"relaxation_and_ground_state": ["r²SCAN+U single point, 12 runs: from 10 s (14 atoms, 63 k-points, light settings) to 22 s (14 atoms, 63 k-points, spin-polarised, light settings) on 4 vCPUs (AMD EPYC), summing to 3.7 min.", "r²SCAN+U single point, 10 runs (spin-polarised): from 11 s (28 atoms, 36 k-points, light settings) to 27 s (28 atoms, 120 k-points) on 16 vCPUs, summing to 2.5 min.", "r²SCAN+U search for the lowest filling of the orbitals, 2 runs (spin-polarised, light settings): 15 s (28 atoms, 8 k-points) and 76 s (14 atoms, 18 k-points) on 4 vCPUs (AMD EPYC).", "r²SCAN+U relaxation (14 atoms, 63 k-points, spin-polarised, 7 steps): 17 s on 16 vCPUs (AMD EPYC).", "r²SCAN+U single point with band energies, 2 runs (28 atoms, 120 k-points, spin-polarised): 33 s (bands at 20 k-points) and 53 s (bands at 76 k-points) on 16 vCPUs (AMD EPYC).", "Together these used 89 vCPU-minutes."]}}